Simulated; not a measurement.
{"film": "amorphous In–Ga–Zn oxide (In:Ga:Zn = 3:1:1)", "defect": "an added water molecule", "series": "Water molecules in amorphous In–Ga–Zn oxide (In:Ga:Zn = 3:1:1), from site to site", "method": "Plane-wave PAW DFT in our DFT code, at the one k-point (¼, ¼, ¼) and at the film's own fixed lattice. r²SCAN found the structures, with the middle of a smooth cutoff at 330 eV in the searches and then at 540 eV. HSE06, DD-PBE0 and HISS are single points at those structures, at 510 eV. DD-PBE0 has 1/ε∞ = 0.26 of exact exchange, by the film's calculated ε∞, and HISS is a double range-separated hybrid. An even number of electrons was relaxed without spin, and then tested for a lower magnetic state in r²SCAN, but not in the hybrids. \"HSE06, relaxed\" is no single point, but has each structure converged again in HSE06. At each charge DFT relaxed starting structures about the site. Where a first round of those gave a form of the wanted sort, with an even number of electrons, a learned potential proposed more. The lowest form of that sort was taken, which needn't be the lowest in the cell. Where hops were searched, it then settled, step by step, into any lower minimum that it reaches with its charge kept, either over less than 0.2 eV or, if that minimum is no hop away, by a way no higher than its lowest hop. The film wasn't annealed about it. Only the neutral molecule was searched, whole or split into two hydroxyls. For those, each H in turn was also tried on every O within 6 Å of the chosen one, so they needn't be neighbours. The first starts lay within about 3.5 Å of the chosen O, and were followed wherever they relaxed to. No dispersion correction was added, which would lower a molecule's energy in the film. Its turning and rattling are treated as harmonic vibrations, which is crude in a wide void. A formation energy counts from the free molecule at rest. The edges are from a 2×2×2 mesh through Γ. Electrons that spread over more than a quarter of the atoms are the band's, and give no value. Atoms' charges and spins, lengths and harmonic wavenumbers are r²SCAN's, the last with all but the defect's own atoms held. A free energy adds the ideal gases, those atoms' modes and an O₂'s spin states, less the chosen O's three modes for each O of the film that those atoms include or replace, and no other change in the film's vibrations or edges. To see whether the glass itself had relaxed, each of r²SCAN's forms was undone and relaxed, which can miss a gain. A form one hop away wasn't, and may include one. It's the end of a hop that was recorded, and others may end lower. In, Ga and Zn count as bonded to O, F or N within 2.65, 2.35 and 2.5 Å, and to Cl within 0.35 more. Two anions are bonded within 2.1 Å, or 2.3 with Cl. A metal's count of O leaves out an added O₂. Its bond to O is broken or made if it passes that length by 0.15 Å on both sides. Coordinates are in Å from the middle of the defect's anions, or from the O that has most of a lone hole, as are a form's distances to the chosen site and to other forms. The film's change leaves out any atom that is added or taken out, with its bonds.", "film's_making": "The film is modelled by 8 cubic, periodic and stoichiometric cells of 168 atoms, with no surface and no hydrogen of their own. A learned potential cooled each from a melt, at 10 K/ps from 1,900 to 700 K, at no pressure. r²SCAN relaxed the cells to zero pressure, though a cube keeps a shear stress of about 1 GPa, and aged them: it put a vacancy (neutral, and +2) or a proton at each O, or a hydride beside each metal atom, relaxed, undid that and relaxed again, and kept any form that was over 0.04 eV lower with no O–O or metal–metal bond. A wider search can still find lower ones. A sputtered or ALD film isn't made so, and its structure may differ.", "known_errors": "At 30 sites of ten such defects in three compositions, r²SCAN's search was repeated with up to twice the starts and other random shakes. Of their 55 forms, 51 kept their energy within 0.05 eV. The other four differed by 0.3 to 0.5 eV (20 to 35% of r²SCAN's mean gap), two each way, so a search can miss a lower form. In cells four times as large, relaxed again in r²SCAN at the lower cutoff and with no new search, 55 formation energies moved by 0.13 eV, and 39 levels by 0.12 (root mean squares; both about 9% of that gap). Those of charged added O, of two holes and of two trapped electrons moved by up to 0.5. At the same structures, 16 r²SCAN levels differed in VASP by 0.04 eV, and 47 formation energies by 0.08 (root mean squares; 3 and 6% of that gap).", "lab_check": "No energy or level of this defect in an amorphous film was compared with a measurement, so those and their trends with composition are unchecked. In crystals, the enthalpies of making Zn(OH)₂, GaOOH and In(OH)₃ from their metals' oxides and water vapour were compared with measured ones, at 298 K and with r²SCAN's harmonic modes. HSE06's were 20% off (0.14 eV for each H₂O; a root mean square), within our bar of 0.2 eV, DD-PBE0's 19%, HISS's 18% and r²SCAN's 6%. HSE06's changes between metals were off by 97% of the measured changes (0.2 eV), which misses our bar of 50%, mostly as it binds GaOOH's water too weakly. The other hybrids' were about as far off, and r²SCAN's by 25%.", "cell": {"atoms": "In42 Ga14 Zn14 O98", "side_Å": 13.04, "film's_density_g/cm³": 6.27}, "site": "cell 6, site 88, an O that was chosen beside its cell's widest void", "cell's_gap_eV": {"r²SCAN": 1.22, "HSE06": 2.29, "DD-PBE0": 3.08, "HISS": 3.23, "HSE06, relaxed": 2.36}, "charges": [{"charge": "0", "starting_structures": "169", "it_is": "two hydroxyls", "its_anions": [{"atom": "O", "its_metals_(and_how_many_O_each_has)": "Ga at 1.89 Å (4 O), In at 2.23 Å (5 O)", "Bader_charge_e": -1.31}, {"atom": "O", "its_metals_(and_how_many_O_each_has)": "Ga at 1.97 Å (5 O), In at 2.23 Å (6 O)", "Bader_charge_e": -1.28}], "hydrogen": [{"nearest_O_Å": 0.973, "next_O_Å": 1.97, "between_those_O_Å": 2.89, "nearest_O's_metals": "Ga at 1.97 Å (5 O), In at 2.23 Å (6 O)", "other_H_Å": 2.412, "Bader_charge_e": 0.58}, {"nearest_O_Å": 1.007, "next_O_Å": 1.64, "between_those_O_Å": 2.61, "nearest_O's_metals": "Ga at 1.89 Å (4 O), In at 2.23 Å (5 O)", "other_H_Å": 2.412, "Bader_charge_e": 0.62}], "from_the_chosen_site_Å": 2.45, "film's_change": {"furthest_move": "O by 1.44 Å", "move_over_0.5_Å": "1 O", "bonds_broken": "2 In–O and 1 Ga–O", "bonds_made": "1 In–O"}, "its_own_atoms'_wavenumbers_cm⁻¹": [3564, 2880, 1290, 998, 960, 848, 527, 452, 355, 329, 266, 223], "formation_energy_eV": {"r²SCAN": -1.01, "HSE06": -0.72, "DD-PBE0": -0.75, "HISS": -0.89, "HSE06, relaxed": -0.69}, "to_add_for_a_free_energy_eV": {"against": "0.01 bar of H₂O", "100 °C": 0.86}, "lowest_form_of_the_other_sort": {"it_is": "a whole molecule", "its_anions": [{"atom": "O", "its_metals_(and_how_many_O_each_has)": "In at 2.32 Å (6 O)", "Bader_charge_e": -1.3}], "hydrogen": [{"nearest_O_Å": 1.03, "next_O_Å": 1.47, "between_those_O_Å": 2.49, "nearest_O's_metals": "In at 2.32 Å (6 O)", "other_H_Å": 1.593, "Bader_charge_e": 0.64}, {"nearest_O_Å": 1.009, "next_O_Å": 1.6, "between_those_O_Å": 2.59, "nearest_O's_metals": "In at 2.32 Å (6 O)", "other_H_Å": 1.593, "Bader_charge_e": 0.62}], "from_the_chosen_site_Å": 2.99, "film's_change": {"furthest_move": "In by 0.36 Å", "bonds_made": "1 In–O and 1 Zn–O"}, "its_own_atoms'_wavenumbers_cm⁻¹": [2870, 2497, 1675, 1172, 1108, 800, 351, 273, 215], "formation_energy_eV": {"r²SCAN": -0.82, "HSE06": -0.44, "DD-PBE0": -0.45, "HISS": -0.42, "HSE06, relaxed": -0.47}, "to_add_for_a_free_energy_eV": {"against": "0.01 bar of H₂O", "100 °C": 0.83}}}], "two_hydroxyls_over_the_whole_molecule_eV": {"r²SCAN": -0.19, "HSE06": -0.27, "DD-PBE0": -0.29, "HISS": -0.47, "HSE06, relaxed": -0.23}, "note_on_the_runs": "A run of rough relaxations has up to four, with the time of all and the steps of the longest.", "run_times": ["rough r²SCAN relaxations of a search, in our DFT code, 46 runs (168 to 171 atoms): 94 to 2,072 s each on 4 vCPUs (AMD EPYC, Intel Xeon).", "relaxations with a learned potential, and not DFT (171 atoms): 4 s on one shared H100.", "r²SCAN relaxation and single point, in our DFT code, 4 runs (168 to 171 atoms): 227 to 548 s each on 8 vCPUs (AMD EPYC, Intel Xeon).", "single points in HSE06, DD-PBE0, HISS, with the search for lower states, in our DFT code, 2 runs (171 atoms): 41 to 52 s each on one H100.", "HSE06 relaxation and single point, in our DFT code, 2 runs (171 atoms): 25 to 26 s each on one H100.", "r²SCAN force constants by finite differences, in our DFT code, 3 runs (168 to 171 atoms): 467 to 1,002 s each on 8 vCPUs (AMD EPYC, Intel Xeon).", "the molecule H₂O in each method, with its modes, in our DFT code (3 atoms): 463 s on 8 vCPUs (Intel Xeon).", "rough r²SCAN relaxations of a search, in our DFT code (168 atoms): 49 s on 8 vCPUs (AMD EPYC).", "single points in HSE06, DD-PBE0, HISS, with the search for lower states, in our DFT code (168 atoms): 42 s on one H200.", "HSE06 relaxation and single point, in our DFT code (168 atoms): 29 s on one H200.", "single points in r²SCAN, HSE06, DD-PBE0, HISS, with the search for lower states, in our DFT code (168 atoms): 120 s on one H200.", "single points in HSE06, with the search for lower states, in our DFT code (168 atoms): 41 s on one H200."]}